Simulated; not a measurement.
{"formula": "Rb2TlMn2F7", "space_group": "I4/mmm", "property": "Bader charges", "method": {"name": "r²SCAN+U (U = 1.7 eV on Mn), with Bader's analysis of the density", "program": "our DFT code", "known_error": "In our tests on over 100 crystals, our DFT code's and VASP's mean charges of an element differed by 0.01 e in the median, and by about 0.3 e at most, in perchlorates, where our DFT code's match a calculation with all the electrons."}, "notes": ["A Bader charge is not an oxidation state: in a salt it's usually smaller, and in an alloy it also counts how the atoms share the space.", "Our own script averages the atoms' charges, and gives any maximum of the density on a bond between two like atoms of a non-metal or metalloid to those atoms.", "The values leave out spin–orbit coupling.", "The remaining notes are on the crystal's structure and ground state.", "In our tests on five chlorides and bromides, the gap in r²SCAN with a U was up to 1.5 eV too narrow. We have tested no fluoride, whose gap may be several eV too narrow.", "With spin–orbit coupling a gap in r²SCAN+U is usually too narrow, so it needn't be nearer the real one than the gap without.", "r²SCAN+U can choose the wrong magnetic order, or give one to a crystal that really has none."], "structure": {"cell": {"a": 4.238, "c": 22.319}, "sites": [["Rb", "4e", 0, 0, 0.1855], ["Tl", "2a", 0, 0, 0], ["Mn", "4e", 0, 0, 0.4045], ["F", "2b", 0, 0, 0.5], ["F", "4e", 0, 0, 0.3103], ["F", "8g", 0, 0.5, 0.0953]], "relaxed_in": "r²SCAN+U (U = 1.7 eV on Mn)", "starting_structure": "a calculated one from the Alexandria database"}, "values": {"mean_charges_e": {"Rb": 0.9, "Tl": 0.88, "Mn": 1.64, "F": -0.85}, "mean_basin_volumes_Å3": {"Rb": 25.3, "Tl": 25.8, "Mn": 9.6, "F": 14.8}}, "ground_state": {"method": "r²SCAN+U", "program": "our DFT code", "energy_above_hull_meV_per_atom": 22, "magnetic_order": "antiferromagnetic"}, "run_times": {"this_property": ["Our DFT code, r²SCAN+U single point with Bader charges (24 atoms, 100 k-points, spin-polarised): 74 s on 16 vCPUs (Intel Xeon)."]}}